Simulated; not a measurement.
{"formula": "MoSb2S", "space_group": "C2/m", "property": "Mössbauer parameters", "of": {"nucleus": "121Sb"}, "method": {"name": "r²SCAN", "program": "dft", "known_error": "In our tests its isomer shifts missed 16 measured ones by 0.5 mm/s on average, and its quadrupole couplings missed 83 measured ones of various elements, three of them Sb's, by 10% in the median."}, "notes": ["The parameters are for atoms at rest. Velocities are for the γ ray of 37.13 keV. The coupling is eQVzz, for the ground level's tabulated quadrupole moment Q of −543 mb (Stone, IAEA, INDC(NDS)-0833, 2021). A site's number counts its element's sites in the structure's order.", "The isomer shift is against InSb, from the density at the nucleus by a straight line that is fitted to the measured shifts of 16 sites. In our tests that line put InSb itself at +0.47 mm/s, and not at zero. How well it ranks similar crystals hasn't been tested.", "Spin–orbit coupling is left out, which can move the gradients at and beside Sb. In our tests it moved some heavy elements' by next to nothing, and Bi's in Bi₂Se₃ by over half.", "Where the asymmetry is near 1, the signs and Vzz's axis say little."], "caution": "Some of these results are doubtful; see the notes after them.", "structure": {"cell": {"a": 36.885, "b": 6.446, "c": 6.583, "beta": 94.29}, "sites": [["Mo", "4i", 0.122, 0, 0.3278], ["Mo", "4i", 0.3779, 0, 0.6715], ["Mo", "8j", 0.1279, 0.2505, 0.6671], ["Sb", "4i", 0.0109, 0, 0.7971], ["Sb", "4i", 0.0863, 0, 0.9222], ["Sb", "4i", 0.4137, 0, 0.078], ["Sb", "4i", 0.4893, 0, 0.2032], ["Sb", "8j", 0.1629, 0.2503, 0.0729], ["Sb", "8j", 0.2389, 0.2256, 0.203], ["S", "4i", 0.1714, 0, 0.5831], ["S", "4i", 0.3285, 0, 0.4174], ["S", "8j", 0.0784, 0.25, 0.4125]], "relaxed_in": "r²SCAN", "starting_structure": "a measured one from the Crystallography Open Database"}, "values": {"sites": {"Sb1": {"isomer_shift_mm_per_s": -3.04, "quadrupole_coupling_mm_per_s": 4.47, "Vzz_1e21_V_per_m2": -10.2, "asymmetry": 0.83, "Vzz_axis": "along c"}, "Sb2": {"isomer_shift_mm_per_s": -0.31, "quadrupole_coupling_mm_per_s": 13.03, "Vzz_1e21_V_per_m2": -29.7, "asymmetry": 0.6, "Vzz_axis": "at 84° to its shortest bond (to Sb)"}, "Sb3": {"isomer_shift_mm_per_s": -0.34, "quadrupole_coupling_mm_per_s": 13.01, "Vzz_1e21_V_per_m2": -29.7, "asymmetry": 0.61, "Vzz_axis": "at 85° to its shortest bond (to Sb)"}, "Sb4": {"isomer_shift_mm_per_s": -3.06, "quadrupole_coupling_mm_per_s": 4.55, "Vzz_1e21_V_per_m2": -10.4, "asymmetry": 0.7, "Vzz_axis": "along c"}, "Sb5": {"isomer_shift_mm_per_s": -0.36, "quadrupole_coupling_mm_per_s": 13.83, "Vzz_1e21_V_per_m2": -31.5, "asymmetry": 0.47, "Vzz_axis": "at 45° to its shortest bond (to Mo)"}, "Sb6": {"isomer_shift_mm_per_s": -2.91, "quadrupole_coupling_mm_per_s": 5.66, "Vzz_1e21_V_per_m2": -12.9, "asymmetry": 0.56, "Vzz_axis": "at 43° to its shortest bond (to Sb)"}}, "mean_isomer_shift_mm_per_s": -1.66}, "ground_state": {"method": "r²SCAN", "program": "dft", "energy_above_hull_meV_per_atom": 0, "magnetic_order": "none"}, "notes_on_the_results": {"notes": ["At Sb1, a coarser mesh of k-points changes the quadrupole coupling by 0.70 mm/s.", "At Sb4, a coarser mesh of k-points changes the quadrupole coupling by 0.82 mm/s.", "By Löwdin's projections, Sb2's valence shell holds 1.64 s and 3.29 p electrons, of which the p orbital along the axis of Vzz holds 1.30 electrons, and the two across it 1.00 each on average; Sb3's valence shell holds 1.64 s and 3.29 p electrons, of which the p orbital along the axis of Vzz holds 1.30 electrons, and the two across it 1.00 each on average; Sb5's valence shell holds 1.64 s and 3.29 p electrons, of which the p orbital along the axis of Vzz holds 1.30 electrons, and the two across it 0.99 each on average. These counts move charge from anions to cations, so they compare only between sites with like neighbours, and to about 0.03 electron. In our tests such counts followed large changes of a gradient, but not always those of about 10%. In a few test crystals an s electron was worth about −19 mm/s of shift, and a p electron +1."]}, "run_times": {"this_property": ["r²SCAN single point with electric field gradients, 2 runs (32 atoms): 34 s (80 k-points) and 51 s (128 k-points) on 16 vCPUs (AMD EPYC).", "r²SCAN single point (32 atoms, 120 k-points): 72 s on 16 vCPUs (AMD EPYC).", "Together these used 42 vCPU-minutes."]}}